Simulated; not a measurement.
{"formula": "Ba3Pd2Sn7", "space_group": "Cmmm", "property": "electric field gradients and quadrupole couplings", "method": {"name": "r²SCAN", "program": "our DFT code", "known_error": "In our tests on 74 crystals, 83 quadrupole couplings of various elements lay typically 10% from the measured ones, and within 25% four times in five, though small ones can be far off."}, "notes": ["The gradients are for atoms at rest. Vzz is the tensor's principal value of largest size. A coupling is the size of eQVzz/h, for the isotope's tabulated quadrupole moment Q (Stone, IAEA, INDC(NDS)-0833, 2021). A site's number counts its element's sites in the structure's order.", "Spin–orbit coupling is left out, which can move the gradients at and beside Sn. In our tests it moved some heavy elements' by next to nothing, and Bi's in Bi₂Se₃ by over half.", "The gradient at Pd is what is left of large parts that cancel. In our repeats of gradients over 0.3 × 10²¹ V/m² that passed our other checks, our DFT code's and VASP's sizes differed by over a quarter at 3 of 36 sites of Pd and 12 of 55 of Pt."], "caution": "Some of these results are doubtful; see the notes after them.", "structure": {"cell": {"a": 4.803, "b": 29.353, "c": 4.923}, "sites": [["Ba", "2a", 0, 0, 0], ["Ba", "4j", 0, 0.3184, 0.5], ["Pd", "4i", 0, 0.1287, 0], ["Sn", "2c", 0.5, 0, 0.5], ["Sn", "4i", 0, 0.2208, 0], ["Sn", "4i", 0, 0.4137, 0], ["Sn", "4j", 0, 0.0859, 0.5]], "relaxed_in": "r²SCAN", "starting_structure": "a guess, made by putting other elements into a known structure and scaling its cell"}, "values": {"sites": {"Ba1": {"Vzz_1e21_V_per_m2": -1.36, "asymmetry": 0.49, "Vzz_axis": "along a", "isotope": "137Ba", "quadrupole_coupling_size_MHz": 7.75, "highest_NQR_line_MHz": 4.03}, "Ba2": {"Vzz_1e21_V_per_m2": -2.06, "asymmetry": 0.4, "Vzz_axis": "along a", "isotope": "137Ba", "quadrupole_coupling_size_MHz": 11.7, "highest_NQR_line_MHz": 6.02}, "Pd": {"Vzz_1e21_V_per_m2": -2.46, "asymmetry": 0.14, "isotope": "105Pd", "quadrupole_coupling_size_MHz": 39.2, "highest_NQR_line_MHz": 11.7}, "Sn1": {"Vzz_1e21_V_per_m2": 12.1, "asymmetry": 0.18}, "Sn2": {"Vzz_1e21_V_per_m2": 11.7, "asymmetry": 0.49}, "Sn3": {"Vzz_1e21_V_per_m2": 20.0, "asymmetry": 0.18}, "Sn4": {"Vzz_1e21_V_per_m2": 15.9, "asymmetry": 0.43}}}, "ground_state": {"method": "r²SCAN", "program": "our DFT code", "energy_above_hull_meV_per_atom": 88, "magnetic_order": "none"}, "notes_on_the_results": {"notes": ["At Ba1, a coarser mesh of k-points changes the gradient by 13%.", "At Pd, Sn1, Sn2, Sn3 and Sn4, a coarser mesh of k-points may change the gradient by up to a quarter, or by 0.04 × 10²¹ V/m² where it is small."]}, "run_times": {"this_property": ["Our DFT code, r²SCAN single point with electric field gradients (12 atoms, 640 k-points): 22 s on 16 vCPUs (AMD EPYC).", "Our DFT code, r²SCAN single point with electric field gradients (12 atoms, 240 k-points): 43 s on 4 vCPUs (AMD EPYC).", "Together these used 8.7 vCPU-minutes."]}}